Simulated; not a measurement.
{"material": "amorphous SiO₂/largely crystalline HfO₂ with an oxide layer of 75% Ga and 25% C", "family": "dipole layers between amorphous silica and largely crystalline hafnia", "design": {"dopant": "C", "codopant": "Ga", "share": 75}, "added_cations_1e14_per_cm2": {"C": 1.81, "Ga": 5.44}, "method": "Learned potentials made this structure. NEP89 quenched the two films, and PET-MAD relaxed them, and then, with every mass set to 25 u, melted the middle of the stack at 5000 K, held it at 3200 K for 4.5 ps, cooled it to 1400 K in 9 ps and then to 100 K, and relaxed it. r²SCAN at 500 eV (PAW, Γ point, dipole correction) then relaxed it for up to 12 steps, towards 0.12 eV/Å. Atoms tagged 0 stayed where the potentials put them, and those tagged 2 moved as one body. The undoped stacks' and crystalline oxides' values were calculated beforehand in the DFT code, with the same PAW files. A threshold shift is the vacuum step of a blank, which is the same stack with a layer of HfO₂, less this stack's. In trials with C alone, no chain of bonds joined the silica to the hafnia in 12 of 16 cells. The shift of such a cell is that of two separate faces with the oxide between them, and not of a bonded gate stack. About half of the carbon was free CO₂.", "check_against_measurements": "This method missed its check: for six elements, differences between mean shifts were 0.32 V off, where 0.25 was allowed and predicting no change gives 0.44. That supports a large change's direction, and not its size. The other quantities are unchecked. No measured shift was compared for C. No measured shift was compared for Ga.", "limits": "There is no silicon channel, gate metal or fixed charge, and the layer was put at the interface by hand. The potentials have no explicit long-range electrostatics. PET-MAD's energies favour large dipoles more than r²SCAN's do, so it probably exaggerates differences between layers. The slab's free faces can set its gap. The melt's height is fixed by an assumed volume for each oxide, which the added thickness mostly repeats.", "note": "This is one small glass. Its step scatters from glass to glass by 0.6 to 1.2 V, depending on the layer, so only the mean of many is a prediction. A state's shares are as the DFT code divides it among the atoms, and another division would give other shares.", "zero_of_the_shifts": "The blank only adds HfO₂ to HfO₂, which should shift nothing, yet its vacuum step lies 0.26 ± 0.05 V from that of the stack with no layer, for an unknown cause. So the zero of these shifts is unsure by about that much, and those from the blank were mostly more negative than the measured ones.", "threshold_shift_of_all_cells_V": {"mean": 0.051, "standard_error": 0.082, "cells": 126, "mean_from_the_stack_with_no_layer": 0.314}, "r2SCAN": {"vacuum_step_hafnia_less_silica_eV": -1.947, "slab_gap_eV": 3.774, "highest_filled_state_shares": {"O": 0.94, "Si": 0.0, "Hf": 0.01, "C": 0.0, "Ga": 0.04}, "lowest_empty_state_shares": {"O": 0.38, "Si": 0.0, "Hf": 0.62, "C": 0.0, "Ga": 0.0}, "threshold_shift_V": 0.949, "largest_force_left_eV_per_angstrom": 0.076, "dopants": {"C": {"effective_coordination_number": 2.96, "oxygen_bond_angstrom": 1.281, "share_of_its_oxygens_on_Si": 0.17, "share_of_its_oxygens_on_Hf": 0.83}, "Ga": {"effective_coordination_number": 3.74, "oxygen_bond_angstrom": 1.836, "share_of_its_oxygens_on_Si": 0.37, "share_of_its_oxygens_on_Hf": 0.58}}, "Si_O_Si_bridges": 43, "oxygens_on_one_Si": 10, "O_O_bonds": 0}, "structure_from_the_learned_potentials": {"cell_angstrom": [10.5, 10.5, 29.0], "elements": "O O Si Si Si Si O Si O O O Si O O O O O O O O Si Si Si Si O O O O O O O Si O O O O O O Si O Si O O O Si Si Si Si O O Si Si Si O O O Si O O O O O O Si Si Si O O O O O O Hf O O O Hf O Hf O O Hf Hf O Hf O O O O Hf O Hf Hf O O O O O O O O O O O O O O O O Hf O O Hf Hf O Hf O O O O Hf Hf Hf O Hf Hf Hf Hf O O O O O O Hf O O O O Hf Hf O O Hf C Ga O Ga O O O O O O O Ga O Ga Ga C O Ga O O O", "tags": "010000111110011101010010010000100010011011011011111011111011000100110000112111222221222122211122112221212111111212222112121212211211222112112121111111111111111111111", "positions_angstrom": [[1.488, 1.186, 6.926], [3.497, 1.223, 10.056], [5.208, 3.607, 6.27], [2.001, 6.512, 8.491], [0.108, 1.765, 7.621], [2.524, 10.424, 6.7], [0.434, 3.88, 10.935], [8.231, 1.11, 11.968], [4.429, 1.854, 12.363], [3.085, 10.326, 12.656], [7.134, 2.337, 11.99], [10.142, 4.735, 7.921], [2.964, 9.984, 8.219], [9.807, 8.636, 9.91], [4.821, 9.505, 10.09], [8.121, 0.37, 13.375], [0.076, 7.246, 5.127], [0.864, 8.668, 11.929], [6.92, 10.474, 6.139], [4.974, 7.289, 11.567], [5.449, 0.636, 6.473], [6.545, 5.991, 6.412], [4.63, 5.73, 11.589], [3.738, 6.014, 6.135], [5.057, 3.62, 7.887], [6.643, 3.846, 9.91], [7.717, 6.801, 5.656], [5.443, 2.107, 5.793], [2.614, 6.814, 5.303], [1.752, 9.341, 5.768], [1.84, 7.286, 9.908], [5.653, 4.68, 8.95], [9.348, 0.839, 7.111], [1.266, 7.563, 7.495], [7.164, 8.264, 10.558], [9.539, 5.99, 7.1], [3.376, 6.123, 7.72], [3.321, 5.443, 12.498], [9.709, 4.904, 10.714], [9.103, 8.836, 6.242], [2.528, 6.108, 13.824], [0.278, 1.768, 9.257], [10.342, 3.314, 7.14], [9.669, 1.775, 11.726], [7.041, 3.855, 11.466], [9.23, 7.217, 6.056], [3.144, 1.202, 11.65], [5.709, 8.68, 11.187], [4.543, 5.235, 10.032], [9.174, 4.603, 9.203], [0.382, 2.274, 10.818], [4.172, 0.146, 9.098], [3.743, 3.745, 15.146], [8.464, 4.573, 11.676], [10.18, 6.386, 11.053], [3.039, 7.626, 13.912], [0.452, 7.766, 10.705], [7.96, 9.428, 8.336], [1.668, 1.786, 11.65], [8.067, 0.149, 10.67], [6.523, 4.466, 5.844], [3.907, 4.44, 5.707], [3.986, 0.092, 5.953], [8.294, 9.238, 9.899], [1.427, 7.761, 5.878], [8.323, 10.082, 6.909], [5.955, 4.879, 12.258], [7.843, 3.746, 18.013], [5.176, 6.732, 5.945], [1.083, 5.178, 8.531], [6.45, 5.825, 8.063], [5.37, 0.556, 8.092], [6.361, 10.219, 18.581], [0.62, 3.428, 13.96], [7.564, 4.299, 22.051], [0.36, 8.988, 17.403], [9.288, 5.29, 18.031], [4.595, 6.921, 17.774], [7.565, 8.08, 23.43], [0.57, 6.833, 21.848], [4.065, 4.305, 22.06], [5.815, 5.416, 22.334], [4.063, 8.083, 23.436], [8.195, 4.865, 14.392], [5.815, 0.172, 22.343], [0.565, 4.304, 22.06], [9.314, 1.534, 23.823], [8.616, 5.098, 20.044], [2.314, 1.539, 23.83], [4.064, 2.835, 23.454], [5.815, 1.536, 23.82], [0.447, 8.6, 19.39], [7.387, 6.924, 19.743], [7.639, 1.233, 18.75], [2.315, 9.231, 23.867], [2.315, 3.984, 23.873], [0.478, 1.35, 17.701], [2.36, 8.105, 19.582], [9.311, 3.979, 23.872], [0.568, 9.558, 22.05], [4.057, 1.586, 21.867], [4.843, 0.889, 18.021], [2.313, 6.789, 23.814], [5.617, 3.104, 19.96], [7.563, 1.581, 21.865], [10.122, 6.32, 16.391], [5.896, 9.525, 12.558], [5.776, 5.822, 20.24], [0.84, 4.917, 18.811], [7.584, 3.182, 19.946], [5.522, 0.542, 14.983], [4.053, 6.834, 21.85], [7.52, 10.029, 15.063], [0.567, 8.081, 23.435], [5.817, 9.227, 23.862], [2.315, 0.177, 22.348], [7.565, 9.554, 22.044], [9.452, 7.346, 19.291], [0.898, 6.083, 13.85], [4.063, 9.558, 22.05], [10.042, 4.929, 14.855], [0.564, 2.834, 23.455], [4.204, 1.779, 19.793], [9.316, 6.784, 23.802], [0.684, 1.517, 19.722], [9.315, 5.415, 22.334], [2.314, 5.421, 22.339], [4.104, 7.101, 19.6], [5.532, 0.358, 20.319], [5.818, 3.981, 23.873], [9.586, 2.664, 19.564], [2.44, 0.611, 20.175], [5.813, 6.787, 23.801], [0.566, 1.586, 21.868], [7.565, 2.832, 23.451], [2.66, 5.357, 20.021], [8.619, 0.721, 16.157], [9.313, 9.224, 23.86], [10.065, 10.342, 19.972], [1.131, 0.053, 16.229], [9.316, 0.171, 22.343], [7.525, 6.426, 17.77], [7.563, 6.828, 21.846], [9.05, 2.125, 17.466], [1.43, 2.533, 14.298], [6.082, 7.255, 16.733], [6.017, 8.392, 19.555], [4.324, 1.147, 16.272], [2.158, 3.236, 19.527], [2.974, 5.164, 15.112], [3.705, 2.863, 16.5], [0.816, 9.138, 14.808], [2.986, 10.442, 16.27], [8.575, 8.428, 15.145], [2.719, 2.722, 14.189], [6.419, 5.169, 14.359], [5.246, 3.808, 14.631], [10.17, 8.053, 15.836], [1.952, 8.926, 13.308], [1.862, 4.516, 19.413], [9.885, 3.81, 16.588], [4.905, 0.347, 13.277], [1.001, 1.42, 14.717], [5.962, 6.745, 15.03], [6.502, 9.144, 16.857]]}, "structure_after_r2SCAN": {"cell_angstrom": [10.5, 10.5, 29.0], "elements": "O O Si Si Si Si O Si O O O Si O O O O O O O O Si Si Si Si O O O O O O O Si O O O O O O Si O Si O O O Si Si Si Si O O Si Si Si O O O Si O O O O O O Si Si Si O O O O O O Hf O O O Hf O Hf O O Hf Hf O Hf O O O O Hf O Hf Hf O O O O O O O O O O O O O O O O Hf O O Hf Hf O Hf O O O O Hf Hf Hf O Hf Hf Hf Hf O O O O O O Hf O O O O Hf Hf O O Hf C Ga O Ga O O O O O O O Ga O Ga Ga C O Ga O O O", "tags": "010000111110011101010010010000100010011011011011111011111011000100110000112111222221222122211122112221212111111212222112121212211211222112112121111111111111111111111", "positions_angstrom": [[1.488, 1.186, 6.926], [3.524, 1.255, 10.028], [5.208, 3.607, 6.27], [2.001, 6.512, 8.491], [0.108, 1.765, 7.621], [2.524, 10.424, 6.7], [0.499, 3.938, 10.92], [8.325, 1.14, 11.916], [4.52, 1.942, 12.286], [3.188, 10.41, 12.635], [7.201, 2.34, 11.959], [10.142, 4.735, 7.921], [2.964, 9.984, 8.219], [9.867, 8.681, 9.91], [4.838, 9.517, 10.087], [8.246, 0.371, 13.304], [0.076, 7.246, 5.127], [0.94, 8.689, 11.938], [6.92, 10.474, 6.139], [5.058, 7.307, 11.538], [5.449, 0.636, 6.473], [6.545, 5.991, 6.412], [4.736, 5.749, 11.578], [3.738, 6.014, 6.135], [5.057, 3.62, 7.887], [6.675, 3.852, 9.89], [7.717, 6.801, 5.656], [5.443, 2.107, 5.793], [2.614, 6.814, 5.303], [1.752, 9.341, 5.768], [1.863, 7.288, 9.909], [5.653, 4.68, 8.95], [9.348, 0.839, 7.111], [1.266, 7.563, 7.495], [7.226, 8.299, 10.553], [9.539, 5.99, 7.1], [3.376, 6.123, 7.72], [3.453, 5.45, 12.506], [9.753, 4.939, 10.706], [9.103, 8.836, 6.242], [2.712, 6.187, 13.797], [0.32, 1.796, 9.255], [10.342, 3.314, 7.14], [9.754, 1.828, 11.714], [7.104, 3.859, 11.436], [9.23, 7.217, 6.056], [3.218, 1.269, 11.626], [5.764, 8.71, 11.16], [4.568, 5.234, 10.042], [9.188, 4.622, 9.213], [0.46, 2.33, 10.801], [4.172, 0.146, 9.098], [3.951, 3.883, 15.173], [8.526, 4.566, 11.673], [10.19, 6.431, 11.056], [3.232, 7.699, 13.841], [0.495, 7.797, 10.712], [7.96, 9.428, 8.336], [1.752, 1.878, 11.648], [8.148, 0.198, 10.613], [6.523, 4.466, 5.844], [3.907, 4.44, 5.707], [3.986, 0.092, 5.953], [8.349, 9.265, 9.883], [1.427, 7.761, 5.878], [8.323, 10.082, 6.909], [6.066, 4.92, 12.232], [8.144, 3.908, 17.96], [5.176, 6.732, 5.945], [1.083, 5.178, 8.531], [6.45, 5.825, 8.063], [5.37, 0.556, 8.092], [6.76, 10.424, 18.52], [0.854, 3.481, 13.989], [7.966, 4.523, 21.959], [0.684, 9.11, 17.456], [9.64, 5.381, 17.971], [4.955, 7.052, 17.709], [7.967, 8.304, 23.338], [0.972, 7.057, 21.756], [4.467, 4.529, 21.968], [6.217, 5.64, 22.242], [4.465, 8.307, 23.343], [8.422, 4.946, 14.391], [6.217, 0.395, 22.25], [0.967, 4.528, 21.968], [9.716, 1.758, 23.73], [9.007, 5.318, 19.961], [2.716, 1.763, 23.738], [4.466, 3.059, 23.362], [6.217, 1.76, 23.728], [0.823, 8.831, 19.48], [7.774, 7.151, 19.66], [8.047, 1.428, 18.816], [2.717, 9.455, 23.774], [2.717, 4.207, 23.781], [0.733, 1.445, 17.617], [2.755, 8.331, 19.556], [9.713, 4.203, 23.78], [0.97, 9.782, 21.958], [4.459, 1.81, 21.775], [5.322, 1.163, 17.926], [2.715, 7.013, 23.721], [5.994, 3.302, 19.957], [7.965, 1.805, 21.773], [10.423, 6.432, 16.341], [5.966, 9.574, 12.509], [6.17, 6.026, 20.168], [1.232, 5.174, 18.716], [7.95, 3.384, 19.909], [5.716, 0.676, 14.885], [4.455, 7.058, 21.757], [7.692, 10.136, 15.043], [0.969, 8.305, 23.343], [6.219, 9.451, 23.77], [2.717, 0.401, 22.256], [7.967, 9.778, 21.952], [9.765, 7.691, 19.407], [1.089, 6.165, 13.768], [4.465, 9.782, 21.958], [10.28, 5.034, 14.806], [0.967, 3.058, 23.362], [4.585, 1.987, 19.688], [9.718, 7.008, 23.71], [1.047, 1.769, 19.616], [9.717, 5.639, 22.242], [2.716, 5.645, 22.247], [4.488, 7.309, 19.527], [5.887, 0.551, 20.22], [6.22, 4.205, 23.78], [9.998, 2.963, 19.457], [2.814, 0.853, 20.083], [6.215, 7.011, 23.708], [0.968, 1.81, 21.775], [7.967, 3.056, 23.358], [3.051, 5.564, 19.941], [8.621, 0.955, 16.135], [9.716, 9.448, 23.768], [10.419, 10.616, 19.957], [1.508, 0.112, 16.253], [9.718, 0.395, 22.251], [7.929, 6.63, 17.705], [7.965, 7.052, 21.754], [9.324, 2.268, 17.399], [1.681, 2.605, 14.334], [6.437, 7.39, 16.682], [6.381, 8.602, 19.485], [4.63, 1.32, 16.23], [2.533, 3.465, 19.399], [3.15, 5.285, 15.12], [3.935, 3.008, 16.532], [1.114, 9.22, 14.844], [3.352, 10.552, 16.396], [8.868, 8.624, 15.218], [2.968, 2.82, 14.231], [6.653, 5.282, 14.328], [5.454, 3.956, 14.656], [10.444, 8.191, 15.904], [2.1, 8.974, 13.254], [2.246, 4.746, 19.312], [10.203, 3.932, 16.544], [5.057, 0.457, 13.197], [1.283, 1.475, 14.741], [6.278, 6.892, 14.972], [6.734, 9.293, 16.812]]}, "run_times": ["melt and quench of 2 cells with the learned potential PET-MAD, 64 runs (165 atoms): 2,053 to 5,381 s each on 4 vCPUs (AMD EPYC, Intel Xeon).", "r²SCAN relaxation, 126 runs (165 atoms): 139 to 1,157 s each on 16 vCPUs (AMD EPYC, Intel Xeon).", "HSE06 single point, 4 runs (165 atoms): 400 to 751 s each on 16 vCPUs (AMD EPYC, Intel Xeon)."]}